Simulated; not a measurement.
{"material": "amorphous Si₀.₈P₀.₂O₂.₁ on GaN", "family": "amorphous insulators on GaN and silicon carbide", "design": {"channel": "GaN", "host": "Si", "guest": "P", "share": 0.2, "nitrogen": 0}, "what": "one periodic stack of amorphous Si₀.₈P₀.₂O₂.₁ and GaN(0001), with two interfaces", "formula": "Ga120H18N120O93P8Si32", "method": "Quenched from the melt with the learned potential PET-MAD, and partly relaxed in r²SCAN with the channel's inner planes held. The barriers use this stack's line-up, HSE06 edges for the channel, and dielectric-dependent PBE0 edges for the vibrating glass. The channel is two mirrored halves, whose backs are capped with hydrogen and face each other across a gap.", "check_against_measurements": {"summary": "Barriers for holes were compared with 18 photoemission values from three groups, mostly of simple oxides on GaN. A change of insulator within one group's values was 0.63 eV off, against 1.03 eV for predicting no change, but among the metal oxides alone it was hardly better than predicting no change. Barriers for electrons failed the same check (1.6 eV off, no better than no change), and oxynitrides, the interface's own dipole and the other properties are unchecked.", "properties": {"barrier for holes": {"bar": "missed, with an error in a change of 0.63 eV, where 0.5 was allowed and predicting no change gives 1.03", "least_change_taken_as_resolved": "0.65 eV"}}, "failed": {"barrier for electrons": "an error in a change of 1.63 eV, against a bar of 0.50 and 1.60 for predicting no change"}}, "known_limit": "Against 12 measured cases on GaN and SiC, ten of this method's conduction edges were within about 0.8 eV, as often high as low. MgO's was about 3 eV too low, and that of an oxide of Al and Ti 1.5 eV too high. So a change in the barrier for electrons between insulators was no better than predicting none.", "caveats": ["By our own rule, a cell is partly crystallised if its cations' strongest Bragg peak is over half a perfect crystal's. Glassy ones have 0.15 to 0.4 of it, and some lie between.", "The hybrid's gaps of these glasses can miss those of real films by about 2 eV either way. Silica's is 9.9 eV against a measured 8.9 (Afanas'ev and Stesmans, 2000), and MgO's barriers on GaN are 2.3 eV for holes and 0.1 for electrons, against a measured 1.2 and 2.8 (Supardan and colleagues, 2019)."], "against_photoemission": "This very pair wasn't compared. In the check's SiO₂ on GaN, the barrier for holes is within 0.1 eV of the median of 2 series of measurements (whose values span 1.2 eV). This design may miss by another amount.", "quench_ps": 13.8, "partly_crystallised": false, "strongest_bragg_peak_of_the_cations": 0.264, "barriers_ev": {"electrons": 3.599, "holes": 2.473}, "r2scan_gap_at_one_k_point_ev": 2.375, "largest_force_left_ev_angstrom": 0.081, "structure_from_learned_potential": {"lattice_angstrom": [[9.567, 5.524, 0.0], [-9.567, 5.524, 0.0], [0.0, 0.0, 48.682]], "sites_fractional": [["Ga", 0.9818, 0.4906, 0.5754], ["Ga", 0.1611, 0.828, 0.5746], ["Ga", 0.0021, 0.0029, 0.5749], ["Ga", 0.1691, 0.3313, 0.5804], ["Ga", 0.3319, 0.6702, 0.5771], ["Ga", 0.3317, 0.1637, 0.5729], ["Ga", 0.5063, 0.4927, 0.5763], ["Ga", 0.6703, 0.8338, 0.5779], ["Ga", 0.5071, 0.003, 0.5758], ["Ga", 0.6776, 0.3425, 0.5762], ["Ga", 0.8342, 0.6717, 0.5748], ["Ga", 0.834, 0.1668, 0.5793], ["N", 0.159, 0.6572, 0.5637], ["N", 0.3331, 0.9933, 0.5635], ["N", 0.1645, 0.169, 0.5624], ["N", 0.3368, 0.501, 0.5665], ["N", 0.5028, 0.832, 0.564], ["N", 0.504, 0.3273, 0.561], ["N", 0.6644, 0.6668, 0.5633], ["N", 0.8322, 0.002, 0.5639], ["N", 0.6723, 0.172, 0.5633], ["N", 0.832, 0.5099, 0.5605], ["N", 0.0018, 0.8366, 0.5618], ["N", 0.0031, 0.3336, 0.565], ["Ga", 0.1654, 0.6646, 0.5231], ["Ga", 0.3338, 0.999, 0.5229], ["Ga", 0.1656, 0.1675, 0.5228], ["Ga", 0.3334, 0.4994, 0.5245], ["Ga", 0.5011, 0.8329, 0.5235], ["Ga", 0.5015, 0.3331, 0.5221], ["Ga", 0.6661, 0.6668, 0.5232], ["Ga", 0.8325, 0.0007, 0.5236], ["Ga", 0.6682, 0.1682, 0.5234], ["Ga", 0.8329, 0.5011, 0.5216], ["Ga", 0.0001, 0.8337, 0.5223], ["Ga", 0.0008, 0.3326, 0.5242], ["N", 0.0, 0.5, 0.5098], ["N", 0.1667, 0.8333, 0.5098], ["N", 0.0, 0.0, 0.5098], ["N", 0.1667, 0.3333, 0.5098], ["N", 0.3333, 0.6667, 0.5098], ["N", 0.3333, 0.1667, 0.5098], ["N", 0.5, 0.5, 0.5098], ["N", 0.6667, 0.8333, 0.5098], ["N", 0.5, 0.0, 0.5098], ["N", 0.6667, 0.3333, 0.5098], ["N", 0.8333, 0.6667, 0.5098], ["N", 0.8333, 0.1667, 0.5098], ["Ga", 0.0, 0.5, 0.4696], ["Ga", 0.1667, 0.8333, 0.4696], ["Ga", 0.0, 0.0, 0.4696], ["Ga", 0.1667, 0.3333, 0.4696], ["Ga", 0.3333, 0.6667, 0.4696], ["Ga", 0.3333, 0.1667, 0.4696], ["Ga", 0.5, 0.5, 0.4696], ["Ga", 0.6667, 0.8333, 0.4696], ["Ga", 0.5, 0.0, 0.4696], ["Ga", 0.6667, 0.3333, 0.4696], ["Ga", 0.8333, 0.6667, 0.4696], ["Ga", 0.8333, 0.1667, 0.4696], ["N", 0.1667, 0.6667, 0.4565], ["N", 0.3333, 1.0, 0.4565], ["N", 0.1667, 0.1667, 0.4565], ["N", 0.3333, 0.5, 0.4565], ["N", 0.5, 0.8333, 0.4565], ["N", 0.5, 0.3333, 0.4565], ["N", 0.6667, 0.6667, 0.4565], ["N", 0.8333, 1.0, 0.4565], ["N", 0.6667, 0.1667, 0.4565], ["N", 0.8333, 0.5, 0.4565], ["N", 0.0, 0.8333, 0.4565], ["N", 1.0, 0.3333, 0.4565], ["Ga", 0.1667, 0.6667, 0.4163], ["Ga", 0.3333, 1.0, 0.4163], ["Ga", 0.1667, 0.1667, 0.4163], ["Ga", 0.3333, 0.5, 0.4163], ["Ga", 0.5, 0.8333, 0.4163], ["Ga", 0.5, 0.3333, 0.4163], ["Ga", 0.6667, 0.6667, 0.4163], ["Ga", 0.8333, 1.0, 0.4163], ["Ga", 0.6667, 0.1667, 0.4163], ["Ga", 0.8333, 0.5, 0.4163], ["Ga", 0.0, 0.8333, 0.4163], ["Ga", 1.0, 0.3333, 0.4163], ["N", 0.0, 0.5, 0.4031], ["N", 0.1667, 0.8333, 0.4031], ["N", 0.0, 0.0, 0.4031], ["N", 0.1667, 0.3333, 0.4031], ["N", 0.3333, 0.6667, 0.4031], ["N", 0.3333, 0.1667, 0.4031], ["N", 0.5, 0.5, 0.4031], ["N", 0.6667, 0.8333, 0.4031], ["N", 0.5, 0.0, 0.4031], ["N", 0.6667, 0.3333, 0.4031], ["N", 0.8333, 0.6667, 0.4031], ["N", 0.8333, 0.1667, 0.4031], ["Ga", 0.0, 0.5, 0.3629], ["Ga", 0.1667, 0.8333, 0.3629], ["Ga", 0.0, 0.0, 0.3629], ["Ga", 0.1667, 0.3333, 0.3629], ["Ga", 0.3333, 0.6667, 0.3629], ["Ga", 0.3333, 0.1667, 0.3629], ["Ga", 0.5, 0.5, 0.3629], ["Ga", 0.6667, 0.8333, 0.3629], ["Ga", 0.5, 0.0, 0.3629], ["Ga", 0.6667, 0.3333, 0.3629], ["Ga", 0.8333, 0.6667, 0.3629], ["Ga", 0.8333, 0.1667, 0.3629], ["N", 0.1667, 0.6667, 0.3498], ["N", 0.3333, 1.0, 0.3498], ["N", 0.1667, 0.1667, 0.3498], ["N", 0.3333, 0.5, 0.3498], ["N", 0.5, 0.8333, 0.3498], ["N", 0.5, 0.3333, 0.3498], ["N", 0.6667, 0.6667, 0.3498], ["N", 0.8333, 1.0, 0.3498], ["N", 0.6667, 0.1667, 0.3498], ["N", 0.8333, 0.5, 0.3498], ["N", 0.0, 0.8333, 0.3498], ["N", 1.0, 0.3333, 0.3498], ["H", 0.3333, 1.0, 0.3288], ["H", 0.1667, 0.1667, 0.3288], ["H", 0.3333, 0.5, 0.3288], ["H", 0.5, 0.8333, 0.3288], ["H", 0.6667, 0.6667, 0.3288], ["H", 0.6667, 0.1667, 0.3288], ["H", 0.8333, 0.5, 0.3288], ["H", 0.0, 0.8333, 0.3288], ["H", 1.0, 0.3333, 0.3288], ["Ga", 0.0002, 0.5014, 0.9995], ["Ga", 0.1693, 0.8327, 0.0015], ["Ga", 0.0019, 0.9977, 0.0011], ["Ga", 0.1695, 0.3374, 0.9944], ["Ga", 0.3255, 0.6467, 0.0008], ["Ga", 0.3308, 0.1649, 0.0004], ["Ga", 0.51, 0.5027, 0.9989], ["Ga", 0.665, 0.83, 0.9996], ["Ga", 0.4975, 0.9943, 0.0037], ["Ga", 0.6703, 0.3274, 0.0011], ["Ga", 0.8353, 0.6625, 0.0022], ["Ga", 0.8291, 0.16, 0.9984], ["N", 0.1692, 0.6654, 0.014], ["N", 0.3351, 0.0025, 0.0145], ["N", 0.1663, 0.1687, 0.0132], ["N", 0.3415, 0.4901, 0.0135], ["N", 0.4931, 0.8216, 0.0132], ["N", 0.5031, 0.332, 0.0115], ["N", 0.6703, 0.6679, 0.0134], ["N", 0.8335, 0.996, 0.0128], ["N", 0.6659, 0.1598, 0.0145], ["N", 0.8339, 0.4957, 0.0142], ["N", 0.0011, 0.8299, 0.0135], ["N", 0.9986, 0.3296, 0.0103], ["Ga", 0.1672, 0.6665, 0.0536], ["Ga", 0.3335, 0.0009, 0.0541], ["Ga", 0.1668, 0.1683, 0.0528], ["Ga", 0.334, 0.4973, 0.0531], ["Ga", 0.4988, 0.8306, 0.0534], ["Ga", 0.5002, 0.3335, 0.0526], ["Ga", 0.6664, 0.6668, 0.0534], ["Ga", 0.8334, 0.9998, 0.0529], ["Ga", 0.6675, 0.1663, 0.0539], ["Ga", 0.8341, 0.4993, 0.0537], ["Ga", 0.0003, 0.8333, 0.0536], ["Ga", 0.0006, 0.3324, 0.0516], ["N", 0.0, 0.5, 0.0665], ["N", 0.1667, 0.8333, 0.0665], ["N", 0.0, 0.0, 0.0665], ["N", 0.1667, 0.3333, 0.0665], ["N", 0.3333, 0.6667, 0.0665], ["N", 0.3333, 0.1667, 0.0665], ["N", 0.5, 0.5, 0.0665], ["N", 0.6667, 0.8333, 0.0665], ["N", 0.5, 0.0, 0.0665], ["N", 0.6667, 0.3333, 0.0665], ["N", 0.8333, 0.6667, 0.0665], ["N", 0.8333, 0.1667, 0.0665], ["Ga", 0.0, 0.5, 0.1067], ["Ga", 0.1667, 0.8333, 0.1067], ["Ga", 0.0, 0.0, 0.1067], ["Ga", 0.1667, 0.3333, 0.1067], ["Ga", 0.3333, 0.6667, 0.1067], ["Ga", 0.3333, 0.1667, 0.1067], ["Ga", 0.5, 0.5, 0.1067], ["Ga", 0.6667, 0.8333, 0.1067], ["Ga", 0.5, 0.0, 0.1067], ["Ga", 0.6667, 0.3333, 0.1067], ["Ga", 0.8333, 0.6667, 0.1067], ["Ga", 0.8333, 0.1667, 0.1067], ["N", 0.1667, 0.6667, 0.1198], ["N", 0.3333, 1.0, 0.1198], ["N", 0.1667, 0.1667, 0.1198], ["N", 0.3333, 0.5, 0.1198], ["N", 0.5, 0.8333, 0.1198], ["N", 0.5, 0.3333, 0.1198], ["N", 0.6667, 0.6667, 0.1198], ["N", 0.8333, 1.0, 0.1198], ["N", 0.6667, 0.1667, 0.1198], ["N", 0.8333, 0.5, 0.1198], ["N", 0.0, 0.8333, 0.1198], ["N", 1.0, 0.3333, 0.1198], ["Ga", 0.1667, 0.6667, 0.16], ["Ga", 0.3333, 1.0, 0.16], ["Ga", 0.1667, 0.1667, 0.16], ["Ga", 0.3333, 0.5, 0.16], ["Ga", 0.5, 0.8333, 0.16], ["Ga", 0.5, 0.3333, 0.16], ["Ga", 0.6667, 0.6667, 0.16], ["Ga", 0.8333, 1.0, 0.16], ["Ga", 0.6667, 0.1667, 0.16], ["Ga", 0.8333, 0.5, 0.16], ["Ga", 0.0, 0.8333, 0.16], ["Ga", 1.0, 0.3333, 0.16], ["N", 0.0, 0.5, 0.1732], ["N", 0.1667, 0.8333, 0.1732], ["N", 0.0, 0.0, 0.1732], ["N", 0.1667, 0.3333, 0.1732], ["N", 0.3333, 0.6667, 0.1732], ["N", 0.3333, 0.1667, 0.1732], ["N", 0.5, 0.5, 0.1732], ["N", 0.6667, 0.8333, 0.1732], ["N", 0.5, 0.0, 0.1732], ["N", 0.6667, 0.3333, 0.1732], ["N", 0.8333, 0.6667, 0.1732], ["N", 0.8333, 0.1667, 0.1732], ["Ga", 0.0, 0.5, 0.2134], ["Ga", 0.1667, 0.8333, 0.2134], ["Ga", 0.0, 0.0, 0.2134], ["Ga", 0.1667, 0.3333, 0.2134], ["Ga", 0.3333, 0.6667, 0.2134], ["Ga", 0.3333, 0.1667, 0.2134], ["Ga", 0.5, 0.5, 0.2134], ["Ga", 0.6667, 0.8333, 0.2134], ["Ga", 0.5, 0.0, 0.2134], ["Ga", 0.6667, 0.3333, 0.2134], ["Ga", 0.8333, 0.6667, 0.2134], ["Ga", 0.8333, 0.1667, 0.2134], ["N", 0.1667, 0.6667, 0.2265], ["N", 0.3333, 1.0, 0.2265], ["N", 0.1667, 0.1667, 0.2265], ["N", 0.3333, 0.5, 0.2265], ["N", 0.5, 0.8333, 0.2265], ["N", 0.5, 0.3333, 0.2265], ["N", 0.6667, 0.6667, 0.2265], ["N", 0.8333, 1.0, 0.2265], ["N", 0.6667, 0.1667, 0.2265], ["N", 0.8333, 0.5, 0.2265], ["N", 0.0, 0.8333, 0.2265], ["N", 1.0, 0.3333, 0.2265], ["H", 0.3333, 1.0, 0.2475], ["H", 0.1667, 0.1667, 0.2475], ["H", 0.3333, 0.5, 0.2475], ["H", 0.5, 0.8333, 0.2475], ["H", 0.6667, 0.6667, 0.2475], ["H", 0.6667, 0.1667, 0.2475], ["H", 0.8333, 0.5, 0.2475], ["H", 0.0, 0.8333, 0.2475], ["H", 1.0, 0.3333, 0.2475], ["O", 0.5775, 0.2015, 0.9156], ["Si", 0.6435, 0.9757, 0.9509], ["O", 0.3169, 0.1582, 0.7567], ["O", 0.817, 0.6339, 0.9646], ["O", 0.7689, 0.8106, 0.7007], ["O", 0.0242, 0.5542, 0.9634], ["O", 0.8419, 0.3616, 0.9178], ["O", 0.9396, 0.6172, 0.9011], ["O", 0.9663, 0.7642, 0.7501], ["O", 0.7852, 0.9142, 0.7489], ["O", 0.0625, 0.1077, 0.8711], ["O", 0.8552, 0.1882, 0.617], ["Si", 0.4479, 0.3016, 0.6257], ["O", 0.2049, 0.9263, 0.7281], ["O", 0.8811, 0.8383, 0.6547], ["O", 0.69, 0.3086, 0.9649], ["O", 0.9724, 0.8615, 0.893], ["Si", 0.1384, 0.5319, 0.6607], ["O", 0.1152, 0.5198, 0.9169], ["Si", 0.7779, 0.8397, 0.8152], ["Si", 0.616, 0.0603, 0.7284], ["O", 0.133, 0.7843, 0.6124], ["O", 0.447, 0.2084, 0.8458], ["Si", 0.3352, 0.0265, 0.7473], ["O", 0.1028, 0.8701, 0.7984], ["O", 0.7344, 0.9429, 0.8002], ["O", 0.491, 0.9694, 0.9644], ["Si", 0.2657, 0.9776, 0.8038], ["Si", 0.2412, 0.3545, 0.6485], ["Si", 0.3313, 0.8814, 0.9484], ["O", 0.7203, 0.1966, 0.7101], ["Si", 0.7763, 0.0206, 0.7705], ["Si", 0.6662, 0.571, 0.8422], ["O", 0.3827, 0.4343, 0.7544], ["O", 0.9404, 0.5986, 0.7888], ["P", 0.4027, 0.2876, 0.8243], ["O", 0.1878, 0.6989, 0.6564], ["O", 0.2829, 0.1307, 0.8101], ["O", 0.2823, 0.3206, 0.8312], ["O", 0.8944, 0.9314, 0.8387], ["O", 0.238, 0.017, 0.8755], ["Si", 0.0684, 0.2799, 0.7566], ["O", 0.0291, 0.4507, 0.6364], ["O", 0.827, 0.4005, 0.6052], ["O", 0.0353, 0.0159, 0.6959], ["O", 0.7245, 0.3532, 0.788], ["O", 0.1417, 0.2542, 0.9577], ["Si", 0.0682, 0.7749, 0.7253], ["O", 0.3443, 0.9631, 0.7768], ["O", 0.9164, 0.4179, 0.8222], ["P", 0.8272, 0.4676, 0.8046], ["O", 0.5589, 0.5476, 0.9599], ["O", 0.7425, 0.6267, 0.8716], ["Si", 0.4312, 0.3211, 0.7621], ["Si", 0.8535, 0.6988, 0.8963], ["O", 0.143, 0.2572, 0.674], ["O", 0.1467, 0.4522, 0.833], ["Si", 0.869, 0.3274, 0.6303], ["O", 0.5532, 0.445, 0.6096], ["O", 0.7758, 0.1143, 0.9622], ["O", 0.5562, 0.0158, 0.612], ["Si", 0.516, 0.0427, 0.9061], ["O", 0.2313, 0.5112, 0.9704], ["Si", 0.5018, 0.0621, 0.6378], ["O", 0.9844, 0.762, 0.697], ["Si", 0.6686, 0.2281, 0.6811], ["O", 0.5155, 0.4364, 0.8403], ["O", 0.6107, 0.9798, 0.9184], ["O", 0.2957, 0.5657, 0.7214], ["O", 0.6546, 0.7011, 0.8294], ["O", 0.3013, 0.1565, 0.9621], ["O", 0.326, 0.9413, 0.8309], ["Si", 0.1557, 0.1767, 0.7008], ["O", 0.7944, 0.3127, 0.6597], ["O", 0.3299, 0.7314, 0.614], ["O", 0.4741, 0.3467, 0.7949], ["Si", 0.6793, 0.8323, 0.7241], ["Si", 0.1619, 0.5713, 0.9484], ["P", 0.0459, 0.506, 0.8425], ["Si", 0.9658, 0.7555, 0.7829], ["O", 0.2069, 0.8758, 0.9653], ["O", 0.5341, 0.2222, 0.6336], ["O", 0.3188, 0.1796, 0.6092], ["O", 0.315, 0.2015, 0.7024], ["O", 0.5585, 0.6852, 0.7357], ["O", 0.9828, 0.9695, 0.6124], ["O", 0.8488, 0.7022, 0.6126], ["Si", 0.9196, 0.8594, 0.6873], ["O", 0.0059, 0.1803, 0.8272], ["O", 0.1784, 0.3233, 0.6179], ["O", 0.4891, 0.0305, 0.8735], ["O", 0.0717, 0.4851, 0.6909], ["O", 0.6696, 0.4584, 0.9271], ["O", 0.7191, 0.8338, 0.6158], ["Si", 0.9707, 0.4876, 0.9022], ["O", 0.3834, 0.3457, 0.6511], ["O", 0.6084, 0.9231, 0.7141], ["O", 0.8221, 0.0864, 0.8653], ["O", 0.569, 0.0732, 0.6677], ["P", 0.2484, 0.787, 0.6299], ["O", 0.1615, 0.3326, 0.7851], ["Si", 0.1337, 0.5282, 0.7217], ["O", 0.8418, 0.7785, 0.7933], ["P", 0.856, 0.8361, 0.6235], ["O", 0.6637, 0.0622, 0.76], ["O", 0.1562, 0.1, 0.9196], ["O", 0.5857, 0.3134, 0.6866], ["P", 0.6947, 0.5859, 0.9449], ["O", 0.3026, 0.7249, 0.9451], ["O", 0.1212, 0.2257, 0.7304], ["Si", 0.1478, 0.32, 0.818], ["Si", 0.1073, 0.015, 0.8904], ["O", 0.7751, 0.5354, 0.8263], ["O", 0.3594, 0.9557, 0.9192], ["O", 0.541, 0.3455, 0.7374], ["Si", 0.6983, 0.3276, 0.9328], ["O", 0.116, 0.6604, 0.7292], ["O", 0.9838, 0.4368, 0.8709], ["O", 0.4639, 0.4709, 0.7025], ["O", 0.2713, 0.5111, 0.6568], ["P", 0.1574, 0.1273, 0.9512], ["Si", 0.4773, 0.3305, 0.7059], ["Si", 0.4237, 0.539, 0.7281], ["O", 0.032, 0.9957, 0.9633], ["O", 0.4689, 0.0573, 0.7291], ["P", 0.9352, 0.0775, 0.8521], ["O", 0.641, 0.8386, 0.9623], ["O", 0.9259, 0.1591, 0.7696], ["Si", 0.3711, 0.0445, 0.8569], ["O", 0.0517, 0.4074, 0.7445], ["O", 0.1049, 0.6567, 0.8416], ["O", 0.3363, 0.9379, 0.6411], ["O", 0.752, 0.7, 0.9218]]}, "structure_after_r2scan": {"lattice_angstrom": [[9.567, 5.524, 0.0], [-9.567, 5.524, 0.0], [0.0, 0.0, 48.682]], "sites_fractional": [["Ga", 0.9832, 0.4936, 0.5754], ["Ga", 0.1619, 0.831, 0.5746], ["Ga", 0.0029, 0.0053, 0.5749], ["Ga", 0.1697, 0.3344, 0.5801], ["Ga", 0.3321, 0.6733, 0.5771], ["Ga", 0.3323, 0.1663, 0.5734], ["Ga", 0.5058, 0.4969, 0.5763], ["Ga", 0.6707, 0.8361, 0.5776], ["Ga", 0.5079, 0.0056, 0.5759], ["Ga", 0.6796, 0.3434, 0.5758], ["Ga", 0.8343, 0.6735, 0.575], ["Ga", 0.8347, 0.1694, 0.5797], ["N", 0.1597, 0.6602, 0.5637], ["N", 0.3342, 0.9963, 0.5635], ["N", 0.1655, 0.1715, 0.5624], ["N", 0.3367, 0.5044, 0.5661], ["N", 0.5033, 0.8347, 0.5641], ["N", 0.5058, 0.3307, 0.5617], ["N", 0.6654, 0.6691, 0.5631], ["N", 0.8331, 0.0049, 0.5639], ["N", 0.6736, 0.1735, 0.5632], ["N", 0.8334, 0.5125, 0.5603], ["N", 0.0021, 0.8384, 0.5618], ["N", 0.0029, 0.3357, 0.565], ["Ga", 0.1654, 0.665, 0.5232], ["Ga", 0.334, 0.9995, 0.523], ["Ga", 0.1657, 0.1678, 0.5228], ["Ga", 0.3333, 0.5001, 0.5244], ["Ga", 0.5011, 0.8334, 0.5235], ["Ga", 0.5017, 0.3334, 0.5224], ["Ga", 0.6663, 0.6671, 0.5232], ["Ga", 0.8328, 0.0013, 0.5236], ["Ga", 0.6685, 0.1682, 0.5233], ["Ga", 0.8331, 0.5016, 0.5215], ["Ga", 0.0, 0.8339, 0.5224], ["Ga", 0.0006, 0.3328, 0.5242], ["N", 0.0, 0.5, 0.5098], ["N", 0.1667, 0.8333, 0.5098], ["N", 0.0, 0.0, 0.5098], ["N", 0.1667, 0.3333, 0.5098], ["N", 0.3333, 0.6667, 0.5098], ["N", 0.3333, 0.1667, 0.5098], ["N", 0.5, 0.5, 0.5098], ["N", 0.6667, 0.8333, 0.5098], ["N", 0.5, 0.0, 0.5098], ["N", 0.6667, 0.3333, 0.5098], ["N", 0.8333, 0.6667, 0.5098], ["N", 0.8333, 0.1667, 0.5098], ["Ga", 0.0, 0.5, 0.4696], ["Ga", 0.1667, 0.8333, 0.4696], ["Ga", 0.0, 0.0, 0.4696], ["Ga", 0.1667, 0.3333, 0.4696], ["Ga", 0.3333, 0.6667, 0.4696], ["Ga", 0.3333, 0.1667, 0.4696], ["Ga", 0.5, 0.5, 0.4696], ["Ga", 0.6667, 0.8333, 0.4696], ["Ga", 0.5, 0.0, 0.4696], ["Ga", 0.6667, 0.3333, 0.4696], ["Ga", 0.8333, 0.6667, 0.4696], ["Ga", 0.8333, 0.1667, 0.4696], ["N", 0.1667, 0.6667, 0.4565], ["N", 0.3333, 1.0, 0.4565], ["N", 0.1667, 0.1667, 0.4565], ["N", 0.3333, 0.5, 0.4565], ["N", 0.5, 0.8333, 0.4565], ["N", 0.5, 0.3333, 0.4565], ["N", 0.6667, 0.6667, 0.4565], ["N", 0.8333, 1.0, 0.4565], ["N", 0.6667, 0.1667, 0.4565], ["N", 0.8333, 0.5, 0.4565], ["N", 0.0, 0.8333, 0.4565], ["N", 1.0, 0.3333, 0.4565], ["Ga", 0.1667, 0.6667, 0.4163], ["Ga", 0.3333, 1.0, 0.4163], ["Ga", 0.1667, 0.1667, 0.4163], ["Ga", 0.3333, 0.5, 0.4163], ["Ga", 0.5, 0.8333, 0.4163], ["Ga", 0.5, 0.3333, 0.4163], ["Ga", 0.6667, 0.6667, 0.4163], ["Ga", 0.8333, 1.0, 0.4163], ["Ga", 0.6667, 0.1667, 0.4163], ["Ga", 0.8333, 0.5, 0.4163], ["Ga", 0.0, 0.8333, 0.4163], ["Ga", 1.0, 0.3333, 0.4163], ["N", 0.0, 0.5, 0.4031], ["N", 0.1667, 0.8333, 0.4031], ["N", 0.0, 0.0, 0.4031], ["N", 0.1667, 0.3333, 0.4031], ["N", 0.3333, 0.6667, 0.4031], ["N", 0.3333, 0.1667, 0.4031], ["N", 0.5, 0.5, 0.4031], ["N", 0.6667, 0.8333, 0.4031], ["N", 0.5, 0.0, 0.4031], ["N", 0.6667, 0.3333, 0.4031], ["N", 0.8333, 0.6667, 0.4031], ["N", 0.8333, 0.1667, 0.4031], ["Ga", 0.0, 0.5, 0.3629], ["Ga", 0.1667, 0.8333, 0.3629], ["Ga", 0.0, 0.0, 0.3629], ["Ga", 0.1667, 0.3333, 0.3629], ["Ga", 0.3333, 0.6667, 0.3629], ["Ga", 0.3333, 0.1667, 0.3629], ["Ga", 0.5, 0.5, 0.3629], ["Ga", 0.6667, 0.8333, 0.3629], ["Ga", 0.5, 0.0, 0.3629], ["Ga", 0.6667, 0.3333, 0.3629], ["Ga", 0.8333, 0.6667, 0.3629], ["Ga", 0.8333, 0.1667, 0.3629], ["N", 0.1667, 0.6667, 0.3498], ["N", 0.3333, 1.0, 0.3498], ["N", 0.1667, 0.1667, 0.3498], ["N", 0.3333, 0.5, 0.3498], ["N", 0.5, 0.8333, 0.3498], ["N", 0.5, 0.3333, 0.3498], ["N", 0.6667, 0.6667, 0.3498], ["N", 0.8333, 1.0, 0.3498], ["N", 0.6667, 0.1667, 0.3498], ["N", 0.8333, 0.5, 0.3498], ["N", 0.0, 0.8333, 0.3498], ["N", 1.0, 0.3333, 0.3498], ["H", 0.3333, 1.0, 0.3288], ["H", 0.1667, 0.1667, 0.3288], ["H", 0.3333, 0.5, 0.3288], ["H", 0.5, 0.8333, 0.3288], ["H", 0.6667, 0.6667, 0.3288], ["H", 0.6667, 0.1667, 0.3288], ["H", 0.8333, 0.5, 0.3288], ["H", 0.0, 0.8333, 0.3288], ["H", 1.0, 0.3333, 0.3288], ["Ga", 0.9976, 0.5025, 0.9998], ["Ga", 0.1668, 0.8336, 0.0015], ["Ga", 0.9992, 0.9981, 0.0012], ["Ga", 0.1655, 0.3386, 0.9947], ["Ga", 0.3223, 0.6475, 0.0006], ["Ga", 0.3277, 0.1663, 0.0001], ["Ga", 0.5066, 0.5038, 0.9991], ["Ga", 0.6621, 0.8317, 0.9991], ["Ga", 0.4948, 0.9954, 0.0035], ["Ga", 0.6668, 0.3279, 0.0009], ["Ga", 0.8318, 0.6625, 0.0018], ["Ga", 0.8265, 0.1608, 0.9982], ["N", 0.1672, 0.6665, 0.0141], ["N", 0.333, 0.004, 0.0143], ["N", 0.1636, 0.169, 0.0133], ["N", 0.3379, 0.4909, 0.0134], ["N", 0.4907, 0.8228, 0.013], ["N", 0.4999, 0.3331, 0.0116], ["N", 0.6678, 0.6697, 0.0132], ["N", 0.8308, 0.9969, 0.0126], ["N", 0.6636, 0.1608, 0.0143], ["N", 0.8307, 0.4961, 0.0141], ["N", 0.9981, 0.8299, 0.0134], ["N", 0.9958, 0.3304, 0.0105], ["Ga", 0.1671, 0.6667, 0.0536], ["Ga", 0.3333, 0.0013, 0.054], ["Ga", 0.1665, 0.1683, 0.0528], ["Ga", 0.3335, 0.4975, 0.0531], ["Ga", 0.4985, 0.8308, 0.0533], ["Ga", 0.4996, 0.3335, 0.0526], ["Ga", 0.6663, 0.6673, 0.0533], ["Ga", 0.8329, 0.9999, 0.0528], ["Ga", 0.6672, 0.1664, 0.0538], ["Ga", 0.8335, 0.4994, 0.0537], ["Ga", 0.9997, 0.8331, 0.0536], ["Ga", 0.0, 0.3324, 0.0517], ["N", 0.0, 0.5, 0.0665], ["N", 0.1667, 0.8333, 0.0665], ["N", 0.0, 0.0, 0.0665], ["N", 0.1667, 0.3333, 0.0665], ["N", 0.3333, 0.6667, 0.0665], ["N", 0.3333, 0.1667, 0.0665], ["N", 0.5, 0.5, 0.0665], ["N", 0.6667, 0.8333, 0.0665], ["N", 0.5, 0.0, 0.0665], ["N", 0.6667, 0.3333, 0.0665], ["N", 0.8333, 0.6667, 0.0665], ["N", 0.8333, 0.1667, 0.0665], ["Ga", 0.0, 0.5, 0.1067], ["Ga", 0.1667, 0.8333, 0.1067], ["Ga", 0.0, 0.0, 0.1067], ["Ga", 0.1667, 0.3333, 0.1067], ["Ga", 0.3333, 0.6667, 0.1067], ["Ga", 0.3333, 0.1667, 0.1067], ["Ga", 0.5, 0.5, 0.1067], ["Ga", 0.6667, 0.8333, 0.1067], ["Ga", 0.5, 0.0, 0.1067], ["Ga", 0.6667, 0.3333, 0.1067], ["Ga", 0.8333, 0.6667, 0.1067], ["Ga", 0.8333, 0.1667, 0.1067], ["N", 0.1667, 0.6667, 0.1198], ["N", 0.3333, 1.0, 0.1198], ["N", 0.1667, 0.1667, 0.1198], ["N", 0.3333, 0.5, 0.1198], ["N", 0.5, 0.8333, 0.1198], ["N", 0.5, 0.3333, 0.1198], ["N", 0.6667, 0.6667, 0.1198], ["N", 0.8333, 1.0, 0.1198], ["N", 0.6667, 0.1667, 0.1198], ["N", 0.8333, 0.5, 0.1198], ["N", 0.0, 0.8333, 0.1198], ["N", 1.0, 0.3333, 0.1198], ["Ga", 0.1667, 0.6667, 0.16], ["Ga", 0.3333, 1.0, 0.16], ["Ga", 0.1667, 0.1667, 0.16], ["Ga", 0.3333, 0.5, 0.16], ["Ga", 0.5, 0.8333, 0.16], ["Ga", 0.5, 0.3333, 0.16], ["Ga", 0.6667, 0.6667, 0.16], ["Ga", 0.8333, 1.0, 0.16], ["Ga", 0.6667, 0.1667, 0.16], ["Ga", 0.8333, 0.5, 0.16], ["Ga", 0.0, 0.8333, 0.16], ["Ga", 1.0, 0.3333, 0.16], ["N", 0.0, 0.5, 0.1732], ["N", 0.1667, 0.8333, 0.1732], ["N", 0.0, 0.0, 0.1732], ["N", 0.1667, 0.3333, 0.1732], ["N", 0.3333, 0.6667, 0.1732], ["N", 0.3333, 0.1667, 0.1732], ["N", 0.5, 0.5, 0.1732], ["N", 0.6667, 0.8333, 0.1732], ["N", 0.5, 0.0, 0.1732], ["N", 0.6667, 0.3333, 0.1732], ["N", 0.8333, 0.6667, 0.1732], ["N", 0.8333, 0.1667, 0.1732], ["Ga", 0.0, 0.5, 0.2134], ["Ga", 0.1667, 0.8333, 0.2134], ["Ga", 0.0, 0.0, 0.2134], ["Ga", 0.1667, 0.3333, 0.2134], ["Ga", 0.3333, 0.6667, 0.2134], ["Ga", 0.3333, 0.1667, 0.2134], ["Ga", 0.5, 0.5, 0.2134], ["Ga", 0.6667, 0.8333, 0.2134], ["Ga", 0.5, 0.0, 0.2134], ["Ga", 0.6667, 0.3333, 0.2134], ["Ga", 0.8333, 0.6667, 0.2134], ["Ga", 0.8333, 0.1667, 0.2134], ["N", 0.1667, 0.6667, 0.2265], ["N", 0.3333, 1.0, 0.2265], ["N", 0.1667, 0.1667, 0.2265], ["N", 0.3333, 0.5, 0.2265], ["N", 0.5, 0.8333, 0.2265], ["N", 0.5, 0.3333, 0.2265], ["N", 0.6667, 0.6667, 0.2265], ["N", 0.8333, 1.0, 0.2265], ["N", 0.6667, 0.1667, 0.2265], ["N", 0.8333, 0.5, 0.2265], ["N", 0.0, 0.8333, 0.2265], ["N", 1.0, 0.3333, 0.2265], ["H", 0.3333, 1.0, 0.2475], ["H", 0.1667, 0.1667, 0.2475], ["H", 0.3333, 0.5, 0.2475], ["H", 0.5, 0.8333, 0.2475], ["H", 0.6667, 0.6667, 0.2475], ["H", 0.6667, 0.1667, 0.2475], ["H", 0.8333, 0.5, 0.2475], ["H", 0.0, 0.8333, 0.2475], ["H", 1.0, 0.3333, 0.2475], ["O", 0.5641, 0.2036, 0.9152], ["Si", 0.6389, 0.9808, 0.9503], ["O", 0.3068, 0.1729, 0.7567], ["O", 0.8063, 0.6286, 0.9644], ["O", 0.761, 0.8276, 0.6999], ["O", 0.0184, 0.5558, 0.9637], ["O", 0.8299, 0.3652, 0.9179], ["O", 0.9268, 0.622, 0.9017], ["O", 0.9576, 0.7725, 0.7499], ["O", 0.7807, 0.9335, 0.7481], ["O", 0.0494, 0.1121, 0.8709], ["O", 0.8527, 0.1957, 0.6174], ["Si", 0.4411, 0.3065, 0.626], ["O", 0.1936, 0.9413, 0.728], ["O", 0.8751, 0.8465, 0.6546], ["O", 0.6727, 0.3071, 0.9644], ["O", 0.9617, 0.868, 0.8934], ["Si", 0.1369, 0.5393, 0.6605], ["O", 0.1037, 0.5244, 0.9168], ["Si", 0.7659, 0.8483, 0.8144], ["Si", 0.6052, 0.0732, 0.7287], ["O", 0.135, 0.7939, 0.6125], ["O", 0.4329, 0.2165, 0.846], ["Si", 0.3237, 0.0405, 0.7473], ["O", 0.0868, 0.8849, 0.7986], ["O", 0.7267, 0.9552, 0.7996], ["O", 0.4857, 0.9715, 0.9639], ["Si", 0.2505, 0.9901, 0.8038], ["Si", 0.2369, 0.3603, 0.6484], ["Si", 0.3259, 0.8826, 0.9482], ["O", 0.7116, 0.2104, 0.7108], ["Si", 0.7684, 0.0359, 0.7702], ["Si", 0.6549, 0.5822, 0.8424], ["O", 0.378, 0.4502, 0.7544], ["O", 0.9329, 0.6121, 0.7894], ["P", 0.3913, 0.2985, 0.8245], ["O", 0.188, 0.7066, 0.6564], ["O", 0.2695, 0.1438, 0.8102], ["O", 0.2738, 0.3358, 0.8315], ["O", 0.8858, 0.9386, 0.8376], ["O", 0.228, 0.0242, 0.8762], ["Si", 0.0607, 0.2948, 0.7564], ["O", 0.0264, 0.4583, 0.6364], ["O", 0.8233, 0.4059, 0.6054], ["O", 0.0279, 0.0278, 0.6957], ["O", 0.7148, 0.3689, 0.7874], ["O", 0.1311, 0.2546, 0.9583], ["Si", 0.0603, 0.7876, 0.725], ["O", 0.3281, 0.9745, 0.7768], ["O", 0.9016, 0.4274, 0.8224], ["P", 0.8165, 0.481, 0.8046], ["O", 0.5503, 0.5517, 0.9602], ["O", 0.7316, 0.6368, 0.8718], ["Si", 0.4236, 0.335, 0.7622], ["Si", 0.8427, 0.7056, 0.8965], ["O", 0.1345, 0.2674, 0.6738], ["O", 0.1308, 0.4589, 0.833], ["Si", 0.8655, 0.3349, 0.6307], ["O", 0.5387, 0.4539, 0.6107], ["O", 0.7706, 0.1189, 0.962], ["O", 0.5558, 0.0231, 0.6122], ["Si", 0.5065, 0.0457, 0.9054], ["O", 0.2254, 0.513, 0.9702], ["Si", 0.5016, 0.0716, 0.6377], ["O", 0.9742, 0.7728, 0.697], ["Si", 0.6638, 0.2414, 0.6813], ["O", 0.5064, 0.4452, 0.8408], ["O", 0.605, 0.9867, 0.9178], ["O", 0.2942, 0.5837, 0.7213], ["O", 0.6431, 0.7118, 0.8293], ["O", 0.2935, 0.1595, 0.9618], ["O", 0.3097, 0.951, 0.8306], ["Si", 0.1474, 0.1887, 0.701], ["O", 0.7914, 0.3244, 0.6601], ["O", 0.3307, 0.7395, 0.6139], ["O", 0.4638, 0.3579, 0.7952], ["Si", 0.6728, 0.8485, 0.7238], ["Si", 0.1552, 0.5732, 0.9483], ["P", 0.0312, 0.5134, 0.8427], ["Si", 0.9537, 0.7666, 0.7827], ["O", 0.2027, 0.8775, 0.9654], ["O", 0.5332, 0.2311, 0.6326], ["O", 0.314, 0.1816, 0.6095], ["O", 0.3071, 0.215, 0.7029], ["O", 0.5561, 0.7004, 0.7358], ["O", 0.9818, 0.9745, 0.6124], ["O", 0.8472, 0.7077, 0.6127], ["Si", 0.9117, 0.8717, 0.6872], ["O", 0.9984, 0.1876, 0.8268], ["O", 0.1779, 0.3308, 0.6175], ["O", 0.4775, 0.036, 0.8729], ["O", 0.0702, 0.4945, 0.6907], ["O", 0.6551, 0.4598, 0.9266], ["O", 0.7173, 0.8393, 0.6154], ["Si", 0.9585, 0.4927, 0.9025], ["O", 0.374, 0.3434, 0.652], ["O", 0.5981, 0.9364, 0.7142], ["O", 0.8102, 0.0915, 0.864], ["O", 0.5675, 0.0862, 0.6678], ["P", 0.2497, 0.7951, 0.63], ["O", 0.1533, 0.3434, 0.785], ["Si", 0.1319, 0.5443, 0.7214], ["O", 0.8245, 0.7837, 0.792], ["P", 0.8538, 0.8417, 0.6233], ["O", 0.6527, 0.0745, 0.7602], ["O", 0.1453, 0.1071, 0.9195], ["O", 0.5775, 0.3238, 0.6865], ["P", 0.6845, 0.587, 0.9449], ["O", 0.2965, 0.7261, 0.9448], ["O", 0.1115, 0.239, 0.7301], ["Si", 0.1378, 0.3301, 0.8179], ["Si", 0.0958, 0.0218, 0.8904], ["O", 0.7649, 0.5488, 0.8262], ["O", 0.3514, 0.9549, 0.9188], ["O", 0.533, 0.3573, 0.7376], ["Si", 0.6844, 0.3295, 0.9325], ["O", 0.1134, 0.6768, 0.7278], ["O", 0.9694, 0.4429, 0.871], ["O", 0.4601, 0.4852, 0.7025], ["O", 0.2697, 0.5185, 0.6563], ["P", 0.1491, 0.1297, 0.9513], ["Si", 0.4702, 0.3431, 0.706], ["Si", 0.4208, 0.5549, 0.728], ["O", 0.0253, 0.9963, 0.9632], ["O", 0.4577, 0.0692, 0.7294], ["P", 0.9248, 0.0833, 0.8513], ["O", 0.638, 0.8444, 0.9618], ["O", 0.9159, 0.1769, 0.7692], ["Si", 0.3592, 0.0528, 0.8568], ["O", 0.0503, 0.4264, 0.7446], ["O", 0.0913, 0.6643, 0.8422], ["O", 0.3376, 0.945, 0.6414], ["O", 0.7416, 0.7038, 0.9225]]}, "definitions": "The barrier for holes is the channel's valence edge less the insulator's, and that for electrons is the insulator's conduction edge less the channel's. By our own rule, the glass's valence edge passes over one filled level for every 20 anions, which in oxides usually puts it 0.2 to 0.7 eV under the highest, and with nitrogen can put it further. Its conduction edge passes over up to as many empty levels that are spread over fewer than ten atoms.", "run_times": ["r²SCAN and HSE06 on the channel's crystal (4 atoms): 11 s on 16 vCPUs (Intel Xeon).", "melt, quench and vibrations of the glass with PET-MAD, 6 runs (124 atoms): 1,257 to 6,115 s each on 4 vCPUs (AMD EPYC, Intel Xeon).", "r²SCAN relaxation of the glass in the DFT code, 6 runs (124 atoms): 129 to 330 s each on 16 vCPUs (AMD EPYC, Intel Xeon).", "levels of the glass in the DFT code, once with HSE06 and twice with dielectric-dependent PBE0, 6 runs (124 atoms): 301 to 378 s each on 16 vCPUs (AMD EPYC).", "melt and quench of the insulator on the channel with PET-MAD, 10 runs (301 atoms): 1,479 to 1,804 s each on 16 vCPUs (AMD EPYC).", "r²SCAN relaxation of the stack in the DFT code, 10 runs (391 atoms): 347 to 816 s each on 16 vCPUs (AMD EPYC, Intel Xeon)."]}